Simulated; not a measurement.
{"formula": "NiCu6Au12", "space_group": "R-3", "property": "orbital make-up of the electronic states", "method": {"name": "r²SCAN, with Löwdin's projections of the states", "program": "our DFT code", "known_error": "In our tests on 61 crystals, our DFT code and VASP agreed within 0.05 eV on a centre and 1 point on a share nine times in ten, but another choice of orbitals often changes a share by 10 to 60% of itself, and typically moves a centre by 0.1 eV, or by 0.3 for an early metal's d and 0.7 for a metal's p."}, "notes": ["Our DFT code projects the states on free atoms' orbitals, made orthogonal by Löwdin's method, and our own script averages over energy, so counts and shares are approximate.", "A shell's centre is the mean energy of the middle 80% of its filled states, over all its element's atoms, and its marks are the means around their 10% and 90% points. Its count includes its share of the bonds, so a formally empty shell has one too.", "Energies are from the Fermi level, and states are counted down to −12 eV. A shell may have gaps between its marks, so its centre is a mean and needn't be a level. Weight in a distant band can pull a mark far out, and the centre too.", "Densities of states are of both spins, and are converged to about 5%, except beside narrow peaks and in dips. Those at the Fermi level are averaged over about 0.1 eV, so beside a steep edge they take in its tail.", "These states are calculated without spin–orbit coupling, which would split Au 5d."], "caution": "Some of these results are doubtful; see the notes after them.", "values": {"filled_shells": {"Ni 3d": {"electrons_per_atom": 9.0, "centre_eV": -0.97, "lower_mark_eV": -2.8, "upper_mark_eV": -0.4}, "Cu 3d": {"electrons_per_atom": 9.8, "centre_eV": -2.43, "lower_mark_eV": -4.2, "upper_mark_eV": -1.7}, "Au 5d": {"electrons_per_atom": 9.7, "centre_eV": -4.68, "lower_mark_eV": -6.6, "upper_mark_eV": -2.3}}, "states_at_the_fermi_level_per_eV_per_atom": 0.33, "mean_states_per_eV_per_atom_in_ranges_from_the_fermi_level": {"−1.5 to 0 eV": 0.59, "−0.3 to 0 eV": 0.33, "0 to 0.3 eV": 0.32, "0 to 1.5 eV": 0.28}, "shares_at_the_fermi_level_percent": {"Ni 3d": 21, "Au 5d": 17, "Cu 3d": 9, "the rest": 53}, "states_at_the_fermi_level_per_eV_per_atom_of_its_element": {"Ni 3d": 1.28, "Cu 3d": 0.093, "Au 5d": 0.09}}, "structure": {"cell": {"a": 12.134, "c": 6.878}, "sites": [["Ni", "3a", 0, 0, 0], ["Cu", "18f", 0.0339, 0.2825, 0.3332], ["Au", "18f", 0.0093, 0.14, 0.6657], ["Au", "18f", 0.0675, 0.5597, 0.6711]], "relaxed_in": "r²SCAN", "starting_structure": "a calculated one from the Alexandria database"}, "ground_state": {"method": "r²SCAN", "program": "our DFT code", "energy_above_hull_meV_per_atom": 46, "magnetic_order": "antiferromagnetic", "kind_of_order_is_decided_in_this_method": false}, "notes_on_the_results": {"notes": ["Within 1.5 eV of the Fermi level the density of states, per eV and atom and averaged over about 0.1 eV, is highest (0.91) at −0.90 eV. Within 1.5 eV of the Fermi level it is lowest (0.26) at the upper end of that range.", "The rest of the states lies in shells that aren't named, such as most elements' outer s, or in no orbital, as between the atoms. At the Fermi level it is so large that the named shells are a poor description. Most metals' empty p shells aren't projected on, so their neighbours' counts and shares take in part of that weight.", "The remaining notes are on the crystal's structure and ground state.", "The magnetic order is undecided, since the lowest states are too close to rank with confidence. Only some starts reach its moments, and DFT often gives such a metal moments that the real one lacks, so this one's may not be real."]}, "run_times": {"this_property": ["Our DFT code, r²SCAN single point with density of states, 2 runs (38 atoms, 90 k-points, 600-point k-mesh for the density of states, spin-polarised): 21 to 30 min each on 16 vCPUs (Intel Xeon).", "Our DFT code, r²SCAN single point with density of states, 2 runs (38 atoms, 320 k-points, 600-point k-mesh for the density of states, spin-polarised): 25 to 32 min each on 32 vCPUs (Intel Xeon).", "Together these used 44 vCPU-hours."]}}